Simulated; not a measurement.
{"formula": "LiBr·H2O", "space_group": "Cmcm", "property": "electronic permittivity and Born charges", "method": {"name": "HSE06 perturbation theory, with the ions held, on the structure from r²SCAN", "program": "dft", "known_error": "In our tests of HSE06 on 19 crystals without moments, the electronic permittivity was typically 2% from the measured one, and at worst 35% too low, but no tested crystal was molecular or hydrogen-bonded."}, "notes": ["The indices and the reflectance, at normal incidence, hold well below the gap and above the vibrations, and the polarisability is by Clausius and Mossotti's relation. A single permittivity is a mean over directions, and the single index and the reflectance follow from the mean electronic permittivity. The principal indices are listed lowest first, and the birefringence is their spread.", "Tensors have x along a and y in the plane of a and b, and a Born tensor is that of the atom at its site's listed position, with a row for each direction of the field. An element's sites are numbered in the structure's order.", "The structure's stability wasn't tested in HSE06.", "The remaining notes are on the crystal's structure and ground state.", "The gap in r²SCAN is typically 20 to 30% too narrow, by our tests."], "caution": "Some of these results are doubtful; see the notes after them.", "values": {"electronic_permittivity": 2.77, "refractive_index": 1.66, "principal_refractive_indices": [1.651, 1.663, 1.679], "birefringence": 0.029, "reflectance_below_the_gap": 0.062, "electronic_polarisability_Å3_per_formula_unit": 5.62, "electronic_permittivity_tensor": [[2.82, 0, 0], [0, 2.72, 0], [0, 0, 2.76]], "born_charges_e": [{"site": "Li1", "mean": 1.21, "tensor": [[1.32, 0, 0], [0, 1.0, 0.12], [0, -0.02, 1.29]]}, {"site": "Li2", "mean": 1.18, "tensor": [[1.28, 0, 0], [0, 1.25, 0], [0, 0, 1.01]]}, {"site": "O", "mean": -1.21, "tensor": [[-1.31, 0, 0], [0, -1.15, 0.07], [0, 0.1, -1.18]]}, {"site": "H", "mean": 0.58, "tensor": [[0.63, 0.18, 0.22], [0.21, 0.54, 0.12], [0.26, 0.14, 0.58]]}, {"site": "Br", "mean": -1.15, "tensor": [[-1.26, -0.05, 0], [0, -1.07, 0], [0, 0, -1.13]]}]}, "structure": {"cell": {"a": 8.062, "b": 7.97, "c": 7.898}, "sites": [["Li", "4a", 0, 0, 0], ["Li", "4c", 0, 0.3068, 0.25], ["O", "8f", 0, 0.2573, -0.0013], ["H", "16h", 0.0946, 0.3056, 0.5614], ["Br", "8g", 0.2432, 0.0258, 0.25]], "relaxed_in": "r²SCAN", "starting_structure": "a measured one from the Crystallography Open Database"}, "ground_state": {"method": "r²SCAN", "program": "dft", "energy_above_hull_meV_per_atom": 0, "magnetic_order": "none"}, "notes_on_the_results": {"notes": ["Those differ slightly, which adds to the error of any difference between the runs, and can by itself fail a check.", "The field's k-mesh was a little too coarse. So HSE06's response is corrected by two thirds of the change that r²SCAN shows from that mesh to a converged one, since HSE06's electronic permittivity changed by about that share in our tests. Uncorrected, the mean electronic permittivity is 2.76."]}, "run_times": {"this_property": ["HSE06 single point (20 atoms, 16 k-points): 8 s on 16 vCPUs (AMD EPYC).", "HSE06 DFPT permittivity and Born charges with their ground state (20 atoms, 16 k-points): 6.1 min on 16 vCPUs (AMD EPYC).", "r²SCAN DFPT permittivity and Born charges with their ground state (20 atoms, 16 k-points): 22 s on 16 vCPUs (AMD EPYC).", "r²SCAN DFPT permittivity and Born charges with their ground state (20 atoms, 32 k-points, further k-points of its own for the field's response): 12 s on 16 vCPUs (AMD EPYC).", "Together these used 1.8 vCPU-hours."]}}